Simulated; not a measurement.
{"formula": "Cs2SiP2", "space_group": "Ibam", "property": "vacancy", "of": {"defect": "Cs vacancy", "charge": 0}, "method": {"name": "r²SCAN+rVV10 supercell, relaxed in a fixed cell", "program": "dft", "known_error": "In 25 pure metals the vacancy's energy was 0.3 eV from the measured one on average and up to 1.1 eV off, and five vacancies other than O's in compounds with a gap were 0.2 to 1.1 eV too low; no alloy or metallic compound was checked, and of magnetic compounds only two oxides, whose O vacancies were 0.3 and 0.9 eV too high."}, "notes": ["It is in a supercell of 60 atoms that repeats every 12.3 Å.", "In the compound the chemical potential of Cs is at most its element's, and wherever it is lower, the vacancy costs less by as much.", "This functional tends to spread holes that may really be localised, with a distortion and a deep level, and no starting structure was made to localise a single one.", "Only the neutral defect was calculated, though in a crystal with a gap a charged one may cost less.", "The remaining notes are on the crystal's structure and ground state.", "The gap in r²SCAN+rVV10 is typically 20 to 30% too narrow, by our tests."], "caution": "Some of these results are doubtful; see the notes after them.", "values": {"formation_energy_with_its_atom_put_in_its_element_eV": 1.97, "the_same_with_no_atom_moved_eV": 2.17, "element_as": "bcc Cs (space group Im-3m)", "change_of_net_moment_muB": null}, "structure": {"cell": {"a": 7.413, "b": 14.144, "c": 6.171}, "sites": [["Cs", "8j", 0.1624, 0.351, 0], ["Si", "4a", 0, 0, 0.25], ["P", "8j", 0.153, 0.0874, 0]], "relaxed_in": "r²SCAN+rVV10", "starting_structure": "a measured one from the Crystallography Open Database"}, "ground_state": {"method": "r²SCAN+rVV10", "program": "dft", "energy_above_hull_meV_per_atom": 0, "magnetic_order": "none"}, "notes_on_the_results": {"notes": ["Relaxing moves the nearest atoms: 6 P by between 0.08 Å inwards and 0.12 Å outwards; 2 Si by 0.04 Å inwards; 2 Cs by 0.36 Å inwards.", "It has no moment in this cell, where both spins share an odd number of electrons equally, though a lone vacancy would have at least one unpaired. The crystal's gap in r²SCAN+rVV10 is 1.57 eV, and the vacancy leaves 1.0 holes in the valence band or near it. Electrons or holes crowd the band of so small a cell, and an estimate of that, 0.12 eV, has been taken off the energy. Even so, the vacancy's energy can lie 0.5 eV from a lone one's.", "A learned potential (PET-OMat) gave DFT its first guess, and found no other low minimum by pushing the atoms around this vacancy. From the undistorted crystal, DFT reached the same energy."]}, "run_times": {"this_property": ["The learned potential PET-OMat, relaxations of a supercell with a vacancy (59 atoms, 1 defect position): 31 s on 16 vCPUs (AMD EPYC).", "r²SCAN+rVV10 relaxation in a fixed cell, 3 runs (4 k-points): from 24 s (59 atoms, 5 steps) to 44 s (60 atoms, 4 steps) on 16 vCPUs (Intel Xeon), summing to 96 s.", "r²SCAN+rVV10 single point, 6 runs (59 atoms): from 17 s (4 k-points) to 97 s (4 k-points, spin-polarised) on 16 vCPUs (Intel Xeon), summing to 5.1 min.", "r²SCAN+rVV10 single point, 2 runs (10 atoms): 10 s (24 k-points) and 12 s (48 k-points) on 4 vCPUs (Intel Xeon).", "Together these used 1.9 vCPU-hours.", "Its runs, timed or not, include those on the perfect crystal, but not any shared ones behind its element's energy."]}}